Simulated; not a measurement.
{"formula": "Rb2Pt(IO3)6", "space_group": "R-3", "property": "phonon spectrum", "method": {"name": "harmonic phonons by finite displacements in r²SCAN", "program": "The DFT code for the forces and phonopy 4.13 for the interpolation, with our own scripts for the force constants and sums", "known_error": "In our tests of r²SCAN on insulators without moments, the highest optical frequency at Γ, without any longitudinal shift, was typically 1.3% from the measured one (91 crystals) and the entropy at 298 K 1.2% (62), with nine in ten within about 6 and 4%, but one soft polar mode was 30% too low."}, "notes": ["The force constants are from frozen waves at 4 distinct wavevectors, on a superlattice that is at least 15 Å across.", "The LO–TO splitting is from Born charges and ε∞ found by perturbation theory with r²SCAN.", "The optical frequencies at Γ are without the shift of the longitudinal modes.", "The sums over the modes are given whether or not the crystal survives to each temperature, and leave out anharmonicity and thermal expansion.", "An instability between the calculated wavevectors could be missed, as could a weak one to a uniform strain.", "The Debye temperature is that of a Debye spectrum with the same mean frequency, and can lie far from the usual one, which rests on the sound waves.", "The dispersion's lines are in the reciprocal axes of the conventional cell, and run from Γ up to the wave that doubles the primitive cell. A point with * is interpolated, which is least sure for the lowest branches, and can make a real mode imaginary. At ζ = 0 the longitudinal modes have their shift for that direction.", "Wavevectors q are in the reciprocal axes of the conventional cell.", "The values leave out spin–orbit coupling.", "The remaining notes are on the crystal's structure and ground state.", "In our tests on compounds of Rh, Ir, Pd, Pt or Au with oxygen or a halogen, the gap in r²SCAN was typically 30 to 50% narrower than HSE06's, which may itself be too wide.", "With spin–orbit coupling a gap in r²SCAN is usually too narrow, so it needn't be nearer the real one than the gap without."], "values": {"has_imaginary_modes": false, "highest_frequency_cm-1": 833, "optical_frequencies_at_gamma_cm-1": [53, 60, 60, 67, 73, 73, 77, 77, 78, 88, 92, 106, 106, 110, 110, 110, 110, 111, 124, 129, 129, 138, 147, 158, 165, 165, 166, 166, 167, 187, 187, 190, 190, 215, 215, 241, 261, 262, 262, 263, 284, 284, 305, 306, 306, 320, 320, 337, 339, 344, 344, 352, 352, 380, 452, 463, 463, 503, 503, 528, 635, 639, 639, 709, 709, 740, 745, 749, 762, 762, 769, 770, 770, 790, 790, 799, 817, 817], "highest_longitudinal_frequency_at_gamma_cm-1": 833, "frequencies_at_zone_boundary_cm-1": {"q = (1/2, 0, 1/2)": [35, 38, 43, 50, 58, 61, 67, 71, 72, 77, 82, 84, 86, 89, 90, 103, 107, 108, 113, 118, 118, 124, 129, 135, 135, 144, 151, 154, 163, 165, 176, 177, 183, 184, 186, 195, 211, 228, 243, 253, 260, 261, 270, 275, 281, 303, 308, 314, 327, 328, 339, 344, 345, 347, 355, 364, 371, 457, 462, 466, 501, 507, 527, 625, 638, 668, 708, 715, 740, 754, 754, 759, 767, 770, 773, 781, 792, 797, 812, 816, 818], "q = (0, 1/2, 1)": [45, 46, 50, 54, 57, 60, 70, 73, 74, 82, 83, 86, 90, 94, 95, 98, 102, 105, 106, 109, 119, 120, 127, 134, 136, 138, 148, 149, 162, 164, 168, 173, 178, 186, 191, 207, 215, 227, 244, 256, 258, 262, 263, 267, 277, 302, 317, 321, 329, 332, 333, 343, 347, 353, 358, 365, 368, 456, 462, 468, 502, 508, 526, 620, 648, 655, 708, 720, 741, 746, 746, 762, 767, 775, 778, 782, 786, 800, 809, 814, 819], "q = (0, 0, 3/2)": [47, 47, 52, 67, 67, 67, 67, 69, 76, 76, 83, 85, 85, 94, 94, 95, 95, 106, 108, 108, 120, 120, 121, 128, 142, 142, 146, 150, 152, 152, 163, 175, 175, 190, 207, 207, 224, 224, 238, 253, 258, 258, 258, 268, 268, 319, 319, 329, 329, 333, 336, 344, 354, 356, 356, 362, 362, 459, 459, 465, 507, 507, 524, 625, 625, 662, 715, 715, 741, 756, 756, 759, 760, 760, 786, 786, 791, 805, 805, 809, 816]}, "dispersion_cm-1": {"(ζ, 0, 0)": {"ζ = 0": [0, 0, 0, 53, 60, 60, 67, 73, 77, 77, 78, 82, 88, 92, 105, 107, 110, 110, 110, 111, 113, 124, 129, 129, 138, 147, 158, 165, 166, 166, 167, 170, 187, 189, 189, 190, 215, 217, 241, 261, 261, 261, 263, 284, 302, 305, 306, 306, 320, 331, 337, 339, 344, 352, 352, 364, 380, 452, 463, 463, 503, 510, 528, 635, 639, 693, 709, 709, 740, 745, 749, 762, 769, 769, 770, 770, 790, 799, 807, 817, 817], "ζ = 3/4*": [43, 47, 48, 53, 62, 67, 68, 74, 75, 77, 78, 84, 85, 91, 95, 98, 101, 104, 108, 112, 116, 126, 129, 134, 138, 140, 143, 147, 161, 164, 169, 177, 178, 183, 198, 200, 220, 226, 242, 256, 257, 261, 263, 269, 272, 310, 317, 319, 328, 330, 338, 344, 346, 348, 360, 365, 369, 459, 462, 463, 504, 508, 525, 627, 643, 653, 713, 714, 742, 746, 747, 761, 770, 772, 778, 781, 788, 802, 807, 813, 821], "ζ = 3/2": [45, 46, 50, 54, 57, 60, 70, 73, 74, 82, 83, 86, 90, 94, 95, 98, 102, 105, 106, 109, 119, 120, 127, 134, 136, 138, 148, 149, 162, 164, 168, 173, 178, 186, 191, 207, 215, 227, 244, 256, 258, 262, 263, 267, 277, 302, 317, 321, 329, 332, 333, 343, 347, 353, 358, 365, 368, 456, 462, 468, 502, 508, 526, 620, 648, 655, 708, 720, 741, 746, 746, 762, 767, 775, 778, 782, 786, 800, 809, 814, 819]}, "(ζ, ζ, 0)": {"ζ = 0": [0, 0, 0, 53, 60, 60, 67, 73, 77, 77, 78, 82, 88, 92, 105, 107, 110, 110, 110, 111, 113, 124, 129, 129, 138, 147, 158, 165, 166, 166, 167, 170, 187, 189, 189, 190, 215, 217, 241, 261, 261, 261, 263, 284, 302, 305, 306, 306, 320, 331, 337, 339, 344, 352, 352, 364, 380, 452, 463, 463, 503, 510, 528, 635, 639, 693, 709, 709, 740, 745, 749, 762, 769, 769, 770, 770, 790, 799, 807, 817, 817], "ζ = 1/3*": [33, 38, 48, 52, 60, 65, 68, 70, 75, 78, 81, 84, 88, 90, 93, 99, 103, 106, 111, 114, 120, 122, 126, 134, 138, 141, 148, 151, 163, 167, 172, 175, 179, 183, 192, 196, 220, 228, 240, 255, 260, 263, 266, 274, 276, 304, 314, 318, 327, 330, 337, 343, 347, 352, 356, 364, 372, 457, 460, 466, 503, 508, 527, 625, 647, 658, 710, 719, 742, 745, 747, 762, 768, 773, 775, 778, 792, 797, 808, 815, 819], "ζ = 1/2": [45, 46, 50, 54, 57, 60, 70, 73, 74, 82, 83, 86, 90, 94, 95, 98, 102, 105, 106, 109, 119, 120, 127, 134, 136, 138, 148, 149, 162, 164, 168, 173, 178, 186, 191, 207, 215, 227, 244, 256, 258, 262, 263, 267, 277, 302, 317, 321, 329, 332, 333, 343, 347, 353, 358, 365, 368, 456, 462, 468, 502, 508, 526, 620, 648, 655, 708, 720, 741, 746, 746, 762, 767, 775, 778, 782, 786, 800, 809, 814, 819]}, "(0, 0, ζ)": {"ζ = 0": [0, 0, 0, 53, 60, 60, 72, 73, 73, 77, 77, 78, 91, 92, 105, 105, 110, 110, 110, 110, 119, 129, 129, 134, 138, 147, 158, 165, 165, 166, 166, 167, 187, 187, 189, 189, 215, 215, 241, 261, 261, 261, 263, 284, 284, 306, 306, 314, 320, 320, 337, 339, 344, 344, 352, 352, 384, 452, 463, 463, 503, 503, 528, 639, 639, 645, 709, 709, 740, 749, 762, 762, 769, 770, 770, 790, 790, 794, 817, 817, 833], "ζ = 3/4*": [41, 41, 54, 58, 58, 61, 67, 68, 68, 80, 80, 80, 87, 94, 94, 101, 101, 105, 114, 114, 117, 127, 127, 130, 139, 142, 146, 146, 166, 167, 167, 179, 179, 186, 195, 195, 220, 220, 244, 256, 260, 261, 261, 272, 272, 312, 312, 316, 328, 328, 337, 341, 343, 343, 364, 364, 370, 460, 463, 463, 505, 505, 526, 637, 637, 651, 711, 711, 742, 747, 747, 760, 771, 773, 773, 786, 786, 801, 811, 811, 827], "ζ = 3/2": [47, 47, 52, 67, 67, 67, 67, 69, 76, 76, 83, 85, 85, 94, 94, 95, 95, 106, 108, 108, 120, 120, 121, 128, 142, 142, 146, 150, 152, 152, 163, 175, 175, 190, 207, 207, 224, 224, 238, 253, 258, 258, 258, 268, 268, 319, 319, 329, 329, 333, 336, 344, 354, 356, 356, 362, 362, 459, 459, 465, 507, 507, 524, 625, 625, 662, 715, 715, 741, 756, 756, 759, 760, 760, 786, 786, 791, 805, 805, 809, 816]}}, "density_of_states": {"bin_width_cm-1": 50, "percent_of_modes": [4, 16, 14, 10, 4, 7, 10, 5, 0, 4, 4, 0, 3, 1, 5, 10, 4]}, "mean_frequency_cm-1": 331, "mean_frequency_by_element_cm-1": {"Rb": 85, "Pt": 194, "I": 189, "O": 413}, "debye_temperature_of_the_mean_frequency_K": 635, "widest_gap_cm-1": 92, "branch_groups": [{"branches": 38, "range_cm-1": [0, 230], "kinetic_energy_percent": {"O": 40, "I": 38, "Rb": 16}}, {"branches": 1, "range_cm-1": [238, 244], "kinetic_energy_percent": {"O": 80, "Pt": 14}}, {"branches": 18, "range_cm-1": [253, 384], "kinetic_energy_percent": {"O": 90}}, {"branches": 3, "range_cm-1": [452, 468], "kinetic_energy_percent": {"O": 91}}, {"branches": 2, "range_cm-1": [501, 510], "kinetic_energy_percent": {"O": 88}}, {"branches": 1, "range_cm-1": [524, 528], "kinetic_energy_percent": {"O": 83, "Pt": 11}}, {"branches": 3, "range_cm-1": [620, 693], "kinetic_energy_percent": {"O": 94}}, {"branches": 2, "range_cm-1": [708, 721], "kinetic_energy_percent": {"O": 96}}, {"branches": 13, "range_cm-1": [740, 833], "kinetic_energy_percent": {"O": 90, "I": 10}}], "zero_point_energy_meV_per_atom": 61.5, "vibrational_free_energy_meV_per_atom": {"50 K": 61, "100 K": 58, "200 K": 44, "298 K": 22, "600 K": -82, "1000 K": -276}, "vibrational_entropy_J_per_K_mol_atoms": {"50 K": 3.1, "100 K": 8.6, "200 K": 17.9, "298 K": 25.1, "600 K": 40.1, "1000 K": 52.3}, "isochoric_heat_capacity_J_per_K_mol_atoms": {"50 K": 5.4, "100 K": 10.6, "200 K": 16.3, "298 K": 19.5, "600 K": 23.1, "1000 K": 24.2}, "isochoric_specific_heat_at_298_K_J_per_g_K": 0.371, "mean_on_site_force_constant_N_per_m": {"Rb": 41, "Pt": 680, "I": 563, "O": 218}, "rms_displacement_along_one_axis_at_298_K_Å": {"Rb": 0.129, "Pt": 0.083, "I": 0.095, "O": 0.128}, "rms_displacement_along_one_axis_at_0_K_Å": {"Rb": 0.051, "Pt": 0.029, "I": 0.036, "O": 0.066}, "rms_displacement_by_axis_at_298_K_Å": {"Rb": {"c": 0.134, "perpendicular to c": 0.126}, "Pt": {"c": 0.09, "perpendicular to c": 0.078}, "I": {"c": 0.099, "perpendicular to c": 0.092}, "O": {"c": 0.13, "perpendicular to c": 0.127}}}, "structure": {"cell": {"a": 11.43, "c": 11.498}, "sites": [["Rb", "6c", 0, 0, 0.3326], ["Pt", "3a", 0, 0, 0], ["I", "18f", 0.0226, 0.4125, 0.7744], ["O", "18f", 0.0467, 0.5711, 0.3617], ["O", "18f", 0.0624, 0.5361, 0.1234], ["O", "18f", 0.0757, 0.9162, 0.1072]], "relaxed_in": "r²SCAN", "starting_structure": "a calculated one from the Materials Cloud three-dimensional crystals database, as copied in the data set Massive Atomic Diversity"}, "ground_state": {"method": "r²SCAN", "program": "dft", "energy_above_hull_meV_per_atom": 0, "magnetic_order": "none"}, "notes_on_the_results": {"notes": ["The zone's boundary is listed only where a wave doubles the cell. The softest mode there has 49% of its kinetic energy on I, 20% on O, 19% on Pt and 12% on Rb, and moves the atoms mostly perpendicular to c. O moves furthest."]}, "run_times": {"this_property": ["r²SCAN single point, 128 runs: from 9 s (27 atoms, 4×4×4 k-mesh) to 92 s (54 atoms, 32 k-points) on 16 vCPUs (AMD EPYC), summing to 81 min.", "r²SCAN DFPT permittivity and Born charges with their ground state (27 atoms, 54 k-points, further k-points of its own for the field's response): 17 s on 16 vCPUs (AMD EPYC).", "phonopy, phonon spectrum and thermal properties from given force constants (27 atoms): 5 s on 4 vCPUs (AMD EPYC).", "phonopy, phonon density of states from given force constants (27 atoms): 2 s on 4 vCPUs (AMD EPYC).", "phonopy, phonon dispersion from given force constants (27 atoms): 2 s on 4 vCPUs (AMD EPYC).", "Together these used 22 vCPU-hours."]}}